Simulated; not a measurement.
{"formula": "La6P3SeS2", "space_group": "C2/m", "property": "surface energy and work function", "of": {"face": "(0 0 1)", "termination": "half a plane of P, with La at 0.71 Å and S at 1.37 Å beneath it as cut"}, "method": {"name": "r²SCAN+rVV10 on a slab", "program": "dft", "known_error": "In our r²SCAN tests, work functions were 0.2 eV too low on average and up to 0.7 (37 faces of 16 crystals), and five elements' mean surface energies within 21% of measurement; compounds' are untested."}, "notes": ["The surface stress is rough: in our test on one face of a metal, it went from 0.8 to 1.9 N/m with the mesh and the thickness.", "The cut leaves half of one plane on each side, and a face that ends in a whole plane can have very different values.", "The slab is bare and stoichiometric. A learned potential (PET-OMat) chose its cut and starting positions, from which r²SCAN+rVV10 relaxed it. A reconstruction may have been missed, and no other thickness was tried."], "values": {"surface_energy_J_per_m2": 1.45, "work_function_eV": 2.93, "tensile_surface_stress_averaged_over_directions_N_per_m": 0.4, "outer_atoms_move_out_from_slab_middle_A": {"P": -0.1}}, "structure": {"cell": {"a": 18.493, "b": 4.233, "c": 8.491, "beta": 103.37}, "sites": [["La", "4i", 0.1655, 0, 0.0864], ["La", "4i", 0.1705, 0, 0.5814], ["La", "4i", 0.499, 0, 0.7598], ["P", "2a", 0, 0, 0], ["P", "4i", 0.3339, 0, 0.6673], ["Se", "2c", 0, 0, 0.5], ["S", "4i", 0.3328, 0, 0.1663]], "relaxed_in": "r²SCAN+rVV10", "starting_structure": "a calculated one from the Alexandria database", "slab": {"atoms": 48, "thickness_A": 16.5, "surface_cell": {"a": 8.47, "b": 9.49, "gamma": 77.1}}}, "ground_state": {"method": "r²SCAN+rVV10", "program": "dft", "energy_above_hull_meV_per_atom": 3, "magnetic_order": "none"}, "notes_on_the_results": {"notes": ["The cut breaks 10.2 La–S (3.02 Å) and 7.7 La–P (2.94 to 2.98 Å) bonds per nm², for the two new faces together.", "Another cut of this face gives 1.53 J/m², as the mean of its two sides."]}, "run_times": {"this_property": ["The learned potential PET-OMat, first guess at the structure, which DFT may not use (12 atoms): 9 s on 4 vCPUs (Intel Xeon).", "The learned potential PET-OMat, screening and relaxations of candidate slabs, 3 runs (at most 112 atoms): from 25 s (1 face) to 4.3 min (17 faces) on 16 vCPUs, summing to 5.4 min.", "r²SCAN+rVV10 relaxation in a fixed cell, 5 runs (cell with vacuum): from 25 s (24 atoms, 45 k-points, 5 steps) to 1.9 min (48 atoms, 16 k-points, 4 steps) on 16 vCPUs, summing to 6.0 min.", "r²SCAN+rVV10 single point, 9 runs: from 34 s (24 atoms, 91 k-points, cell with vacuum) to 3.1 min (48 atoms, 30 k-points, cell with vacuum) on 16 vCPUs, summing to 16 min.", "Together these used 7.4 vCPU-hours.", "These runs were for 5 cuts of its faces together."]}}